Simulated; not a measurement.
{"formula": "TaNiTe2", "space_group": "Pmna", "property": "one free layer's structure and bands, and the energy to peel it off the crystal", "method": {"name": "r²SCAN+rVV10", "program": "dft", "known_error": "In our tests its exfoliation energies lay within the wide scatter of measurements for three crystals and 35% under the one measurement for a fourth, and of gapless layers only graphene has been compared, whose work function it put 0.3 eV too low."}, "notes": ["The layer's values leave out spin–orbit coupling.", "The shortest contact between the crystal's layers is Te–Te.", "The layer was relaxed with about 14 Å of vacuum between its images, keeping its symmetry, and wasn't tested for distortions or unstable vibrations. Its cell is converged to about 0.3% by its stress, with any steps made between relaxations in fixed cells.", "The space group and the ground state are the bulk crystal's, as are the sizes of the errors in the later notes, though their warnings about the method hold for the layer too."], "values": {"exfoliation_energy_meV_per_Å2": 24.4, "exfoliation_energy_meV_per_atom": 75, "layer_band_gap_eV": 0.0, "layer_states_at_fermi_level_per_eV_per_atom": 0.57, "layer_work_function_eV": 4.41, "layer_magnetic_order": "none", "layer_thickness_between_outermost_nuclei_Å": 4.65, "layer_strain_when_freed_percent": {"least": -0.3, "greatest": -0.2}, "layer_spacing_in_the_crystal_Å": 7.36, "shortest_contact_between_layers_Å": 3.93}, "structure": {"free_layer": {"layer_group_in_its_standard_setting": "pman", "cell": {"a": 6.23, "b": 7.867, "gamma": 90.0}, "columns": ["element", "x", "y", "height_Å"], "atoms": [["Ni", 0.144, 0.0, -0.848], ["Ni", 0.356, 0.5, -0.848], ["Ni", 0.644, 0.5, 0.848], ["Ni", 0.856, 0.0, 0.848], ["Ta", 0.0, 0.2942, 0.0], ["Ta", 0.0, 0.7058, 0.0], ["Ta", 0.5, 0.2058, 0.0], ["Ta", 0.5, 0.7942, 0.0], ["Te", 0.25, 0.25, -2.323], ["Te", 0.25, 0.75, -2.323], ["Te", 0.7483, 0.0, -1.654], ["Te", 0.7517, 0.5, -1.654], ["Te", 0.2483, 0.5, 1.654], ["Te", 0.2517, 0.0, 1.654], ["Te", 0.75, 0.25, 2.323], ["Te", 0.75, 0.75, 2.323]], "relaxed_in": "r²SCAN+rVV10"}, "bulk_crystal": {"cell": {"a": 7.891, "b": 7.36, "c": 6.24}, "sites": [["Ni", "4h", 0, 0.1166, 0.1435], ["Ta", "4e", 0.2946, 0, 0], ["Te", "4g", 0.25, 0.3158, 0.25], ["Te", "4h", 0, 0.2219, 0.7491]], "relaxed_in": "r²SCAN+rVV10", "starting_structure": "a calculated one from the Materials Project"}}, "ground_state": {"method": "r²SCAN+rVV10", "program": "dft", "energy_above_hull_meV_per_atom": 0, "magnetic_order": "none"}, "run_times": {"this_property": ["r²SCAN+rVV10 single point, 14 runs (16 atoms): from 17 s (63 k-points, cell with vacuum) to 59 s (567 k-points) on 16 vCPUs (AMD EPYC), summing to 9.1 min.", "r²SCAN+rVV10 relaxation in a fixed cell, 4 runs (16 atoms, 63 k-points, cell with vacuum): from 24 s (4 steps) to 35 s (5 steps) on 16 vCPUs (AMD EPYC), summing to 1.8 min.", "r²SCAN+rVV10 single point with band energies (16 atoms, 63 k-points, bands at 86 k-points, cell with vacuum): 45 s on 16 vCPUs (AMD EPYC).", "Together these used 3.1 vCPU-hours."]}}